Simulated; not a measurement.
{"property": "segregation of a dopant, solute or vacancy to a planar fault", "host": "Ir", "host_structure": "fcc", "fault": "coherent twin boundary on (1 1 1)", "guest": "Mo on a site of Ir", "series": ["Guests on sites of Ir at the coherent twin boundary on (1 1 1) in fcc Ir"], "definition": "A segregation energy is that of the cell with the guest at a site, less that with it at the reference, 8.9 Å from the fault's middle. A negative one means that the fault binds the guest.", "method": "r²SCAN, with plane waves and PAW, in a fixed periodic cell of 192 sites, in which the faults lie 18 Å apart and the guest 9.4 Å from its images. The learned potential PET-MAD, which knows no charge, relaxed 15 starts, with the guest or its neighbours pushed off each site. r²SCAN relaxed every atom, from each ideal site, keeping each start's symmetry. The plane waves faded out smoothly about a cutoff of 570 eV, with Gaussian smearing of 0.2 eV, and energies are taken to zero width. It was relaxed on 4×4×1 k-points, and its energy is on 7×7×2. The DFT code's search for lower electronic states ran on each final structure, on the coarser mesh, and included magnetic ones. PBEsol and RPBE repeated the main sites as single points on r²SCAN's structures, at 330 and 330 eV. The structures were scaled by 0.996 for PBEsol and 1.011 for RPBE, which brings the pure host to that functional's own volume. There is no spin–orbit coupling, and no vibration or temperature. Neighbours are listed out to 3.32 Å, or to 1.22 times the nearest one's distance if that is more.", "known_errors": "No segregation energy has been checked directly. The changes that they imply in an intrinsic fault's energy missed their check against four measured alloys of Cu and Ag, with 5 to 10% of solute: all fell, as measured, but the median error was 75% (8 mJ/m²), and the three of Cu fell too far. Wider or longer cells, or denser k-meshes, moved the energies of ten substitutional solutes in nonmagnetic elemental metals by 0.005 eV (5%) on average, and at most by 0.02. Larger cells weren't tried in compounds. A search with three times the starts and no symmetry changed one of 13 cases drawn at random, none of them an interstitial, by over 0.01 eV. That was Ni in TiN, by 0.06, which can leave its site in several directions. A metal's expansion is an estimate, corrected by the finer mesh's stress and a guessed stiffness, and can differ by 0.05 Å from its relaxed structure's.", "doubts": ["Some of these results are doubtful; see the notes after them."], "segregation_energy_on_the_site_nearest_the_fault's_middle_eV": {"r2SCAN": -0.122, "PBEsol": -0.115, "RPBE": -0.106}, "agreement": "The methods agree on the sign. They span 0.016, or 14% of their mean size.", "lowest_site_near_the_fault": {"height_ang": -2.23, "segregation_energy_eV": {"r2SCAN": -0.133, "PBEsol": -0.119, "RPBE": -0.111}}, "sites": [{"height_ang": 0.0, "segregation_energy_eV": {"r2SCAN": -0.122, "PBEsol": -0.115, "RPBE": -0.106}, "r2SCAN": {"without_the_guest": {"stacking": "hexagonal", "neighbours_ang": "6 Ir at 2.719, 6 Ir at 2.727", "bader_charge_e": -0.02}, "neighbours_ang": "6 Ir at 2.696, 6 Ir at 2.715", "move_off_the_site_ang": 0.0, "bader_charge_e": 1.21, "segregation_on_the_coarser_mesh_eV": -0.138}}, {"height_ang": -2.23, "segregation_energy_eV": {"r2SCAN": -0.133, "PBEsol": -0.119, "RPBE": -0.111}, "r2SCAN": {"without_the_guest": {"stacking": "cubic", "neighbours_ang": "3 Ir at 2.710, 6 Ir at 2.719, 3 Ir at 2.727", "bader_charge_e": 0.01}, "neighbours_ang": "6 Ir at 2.697, 3 Ir at 2.703, 3 Ir at 2.719", "move_off_the_site_ang": 0.03, "bader_charge_e": 1.23, "segregation_on_the_coarser_mesh_eV": -0.115}}, {"height_ang": -4.44, "segregation_energy_eV": {"r2SCAN": 0.005}, "r2SCAN": {"without_the_guest": {"stacking": "cubic", "neighbours_ang": "3 Ir at 2.710, 9 Ir at 2.720", "bader_charge_e": 0.0}, "neighbours_ang": "3 Ir at 2.694, 6 Ir at 2.700, 3 Ir at 2.708", "move_off_the_site_ang": 0.0, "bader_charge_e": 1.22, "segregation_on_the_coarser_mesh_eV": 0.003}}, {"height_ang": -6.66, "segregation_energy_eV": {"r2SCAN": 0.032}, "r2SCAN": {"without_the_guest": {"stacking": "cubic", "neighbours_ang": "12 Ir at 2.720", "bader_charge_e": 0.0}, "neighbours_ang": "9 Ir at 2.701, 3 Ir at 2.710", "move_off_the_site_ang": 0.0, "bader_charge_e": 1.22, "segregation_on_the_coarser_mesh_eV": 0.04}}, {"height_ang": -8.88, "role": "the reference", "stands_at_eV": 0.0, "r2SCAN": {"without_the_guest": {"stacking": "cubic", "neighbours_ang": "12 Ir at 2.719", "bader_charge_e": 0.0}, "neighbours_ang": "6 Ir at 2.700, 6 Ir at 2.705", "move_off_the_site_ang": 0.0, "bader_charge_e": 1.22}}], "change_in_the_fault's_energy_for_each_percent_of_those_sites_mJ_per_m2": {"about": "It's an estimate for dilute guests spread at random, with no segregation. One part sums the energies on the 5 atomic planes of Ir nearest the fault, and is uncertain by about 4.0, from the reference alone. The other is from the fault's own stress, as each per cent changes the lattice by +0.022%, taken as alike along all axes.", "r2SCAN": -9.6, "its_parts": {"from_the_sites": -9.4, "from_the_lattice": -0.2}}, "relaxation_volume_at_the_reference_from_the_cell's_pressure_r2SCAN_ang3": 0.9, "clean_fault_r2SCAN": {"energy_mJ_per_m2": 203, "expansion_along_the_normal_ang": 0.0, "volume_for_each_site_ang3": 14.22}, "perfect_crystal_r2SCAN": {"space_group": "Fm-3m (225)", "unstrained_cell_to_which_the_indices_refer": {"a_ang": 3.845, "b_ang": 3.845, "c_ang": 3.845, "alpha": 90.0, "beta": 90.0, "gamma": 90.0}, "bulk_modulus_at_fixed_shape_and_sites_GPa": 377}, "structures_r2SCAN": {"about": "The atoms are those nearest the guest, in Å from it, with z along the fault's normal.", "cell_ang": [[8.157, -4.709, 0.0], [0.0, 9.419, 0.0], [0.0, 0.0, 35.528]], "at_a_height_of_0.0_ang": ["Mo 0.000 0.000 0.000", "Ir -1.348 0.778 -2.201", "Ir -1.348 0.778 2.201", "Ir 0.000 -1.556 -2.201", "Ir 0.000 -1.556 2.201", "Ir 1.348 0.778 -2.201", "Ir 1.348 0.778 2.201", "Ir 1.358 2.352 0.000", "Ir 2.715 0.000 0.000", "Ir -1.358 -2.351 0.000", "Ir 1.358 -2.351 0.000", "Ir -2.715 0.000 0.000", "Ir -1.358 2.352 0.000", "Ir -2.720 -1.571 -2.228", "Ir -2.720 -1.571 2.228", "Ir 2.720 -1.571 -2.228", "Ir 2.720 -1.571 2.228", "Ir 0.000 3.141 -2.228", "Ir 0.000 3.141 2.228", "Ir -1.357 -0.784 -4.431", "Ir -1.357 -0.784 4.431", "Ir 0.000 1.567 -4.431", "Ir 0.000 1.567 4.431", "Ir 1.357 -0.784 -4.431", "Ir 1.357 -0.784 4.431", "Ir 4.078 2.355 0.000", "Ir 0.000 -4.709 0.000", "Ir -4.078 2.355 0.000", "Ir 4.075 0.786 -2.230", "Ir 4.075 0.786 2.230"], "at_the_reference": ["Mo 0.000 0.000 0.000", "Ir 1.350 2.338 0.000", "Ir 2.700 0.000 0.000", "Ir -1.350 -2.338 0.000", "Ir 1.350 -2.338 0.000", "Ir -2.700 0.000 0.000", "Ir -1.350 2.338 0.000", "Ir 1.352 0.781 -2.209", "Ir -1.352 -0.781 2.209", "Ir 1.352 -0.781 2.209", "Ir 0.000 -1.561 -2.209", "Ir 0.000 1.561 2.209", "Ir -1.352 0.781 -2.209", "Ir 2.721 1.571 2.220", "Ir -2.721 -1.571 -2.220", "Ir 0.000 -3.142 2.220", "Ir 2.721 -1.571 -2.220", "Ir -2.721 1.571 2.220", "Ir 0.000 3.142 -2.220", "Ir -4.078 -0.787 2.220", "Ir 2.720 3.138 -2.220", "Ir -2.720 -3.138 2.220", "Ir 4.078 0.787 -2.220", "Ir 4.078 2.355 0.000", "Ir -1.357 -3.925 -2.220", "Ir 0.000 4.709 0.000", "Ir 2.720 -3.138 2.220", "Ir 1.357 -3.925 -2.220", "Ir 4.078 -0.787 2.220", "Ir -4.078 0.787 -2.220"]}, "notes_on_the_results": {"doubts": ["The two farthest sites differ by 0.032 eV, or 24% of the largest energy near the fault, so the reference is that uncertain."]}, "run_times": ["r²SCAN relaxation of the perfect crystal, in the DFT code (1 atoms): 14 s on 8 vCPUs (AMD EPYC).", "r²SCAN relaxation of a fault, with single points of it and of the perfect crystal, in the DFT code, in which at least one calculation stopped for want of memory (16 atoms): 831 s on 16 vCPUs (AMD EPYC).", "a search of a guest's sites and forms on the learned potential PET-MAD (192 atoms): 98 s on 16 vCPUs (AMD EPYC).", "r²SCAN runs of the wide cell without a guest, in the DFT code (192 atoms): 113 s on 16 vCPUs (AMD EPYC).", "r²SCAN runs of the wide cell without a guest, in the DFT code (192 atoms): 569 s on 32 vCPUs (AMD EPYC).", "r²SCAN relaxation and single point of a guest at one site, in the DFT code, 5 runs (192 atoms): 2,205 to 3,361 s each on 32 vCPUs (AMD EPYC, Intel Xeon).", "PBEsol search for the perfect crystal's volume, in the DFT code (1 atoms): 5 s on 8 vCPUs (AMD EPYC).", "PBEsol single points on r²SCAN's structures, in the DFT code, 3 runs (192 atoms): 663 to 2,437 s each on 16 vCPUs (AMD EPYC, Intel Xeon).", "RPBE search for the perfect crystal's volume, in the DFT code (1 atoms): 4 s on 8 vCPUs (AMD EPYC).", "RPBE single points on r²SCAN's structures, in the DFT code, 3 runs (192 atoms): 1,386 to 1,643 s each on 16 vCPUs (AMD EPYC, Intel Xeon)."]}